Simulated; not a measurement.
{"material": "amorphous SiO₂/largely crystalline HfO₂ with an oxide layer of 75% Pm and 25% W", "family": "dipole layers between amorphous silica and largely crystalline hafnia", "design": {"dopant": "W", "codopant": "Pm", "share": 75}, "added_cations_1e14_per_cm2": {"Pm": 5.44, "W": 1.81}, "method": "Learned potentials made this structure. NEP89 quenched the two films, and PET-MAD relaxed them, and then, with every mass set to 25 u, melted the middle of the stack at 5000 K, held it at 3200 K for 4.5 ps, cooled it to 1400 K in 9 ps and then to 100 K, and relaxed it. r²SCAN in our DFT code at 500 eV (PAW, Γ point, dipole correction) then relaxed it for up to 12 steps, towards 0.12 eV/Å. Atoms tagged 0 stayed where the potentials put them, and those tagged 2 moved as one body. The undoped stacks' and crystalline oxides' values were calculated beforehand in our DFT code, with the same PAW files. A threshold shift is the vacuum step of a blank, which is the same stack with a layer of HfO₂, less this stack's. The learned potential is poor for open 4f shells, so it melted La in place of Pm, and only the DFT relaxation tells the two apart. There Pm is trivalent, with its 4f electrons held in the core, so their levels are left out of the gap.", "check_against_measurements": "This method missed its check: for six elements, differences between mean shifts were 0.32 V off, where 0.25 was allowed and predicting no change gives 0.44. That supports a large change's direction, and not its size. The other quantities are unchecked. No measured shift was compared for Pm. No measured shift was compared for W.", "limits": "There is no silicon channel, gate metal or fixed charge, and the layer was put at the interface by hand. The potentials have no explicit long-range electrostatics. PET-MAD's energies favour large dipoles more than r²SCAN's do, so it probably exaggerates differences between layers. The slab's free faces can set its gap. The melt's height is fixed by an assumed volume for each oxide, which the added thickness mostly repeats.", "note": "This is one small glass. Its step scatters from glass to glass by 0.6 to 1.2 V, depending on the layer, so only the mean of many is a prediction. A state's shares are as our DFT code divides it among the atoms, and another division would give other shares.", "caution": "Some of these results are doubtful; see the notes after them.", "zero_of_the_shifts": "The blank only adds HfO₂ to HfO₂, which should shift nothing, yet its vacuum step lies 0.26 ± 0.05 V from that of the stack with no layer, for an unknown cause. So the zero of these shifts is unsure by about that much, and those from the blank were mostly more negative than the measured ones.", "threshold_shift_of_all_cells_V": {"mean": -0.418, "standard_error": 0.075, "cells": 128, "mean_from_the_stack_with_no_layer": -0.153}, "r2SCAN": {"vacuum_step_hafnia_less_silica_eV": -0.834, "slab_gap_eV": 3.437, "highest_filled_state_shares": {"O": 0.93, "Si": 0.01, "Hf": 0.03, "W": 0.0, "Pm": 0.03}, "lowest_empty_state_shares": {"O": 0.39, "Si": 0.01, "Hf": 0.03, "W": 0.55, "Pm": 0.02}, "threshold_shift_V": -0.432, "largest_force_left_eV_per_angstrom": 0.381, "dopants": {"Pm": {"effective_coordination_number": 5.69, "oxygen_bond_angstrom": 2.382, "share_of_its_oxygens_on_Si": 0.46, "share_of_its_oxygens_on_Hf": 0.42}, "W": {"effective_coordination_number": 4.31, "oxygen_bond_angstrom": 1.807, "share_of_its_oxygens_on_Si": 0.11, "share_of_its_oxygens_on_Hf": 0.56}}, "Si_O_Si_bridges": 43, "oxygens_on_one_Si": 10, "O_O_bonds": 0}, "structure_from_the_learned_potentials": {"cell_angstrom": [10.5, 10.5, 30.0], "elements": "O O Si O O O O O O Si Si O Si Si Si O O O Si O O O Si O O O Si Si O O Si O O O Si O Si O O Si O O O O O Si O Si O Si Si O O Si Si Si O O O O O Si O O O O Si Si O O O O Hf O O Hf Hf O O Hf O O O Hf O O O O O O O O O Hf O O O Hf Hf O O Hf O Hf O O Hf O Hf O Hf O O O Hf O Hf Hf O O O O O Hf Hf O Hf Hf Hf Hf O O O O O O Hf O O O O Hf O O O O W O Pm W Pm O O O O O Pm O O O Pm Pm Pm O O O O", "tags": "01111011100000101111101111100001011011100010001001100011011011101101010121122121111122211211222211222111122221212111122222112112111111221122222211111111111111111111111", "positions_angstrom": [[4.499, 5.243, 8.197], [1.766, 2.531, 10.012], [8.95, 4.575, 9.787], [7.059, 9.697, 13.117], [6.795, 5.199, 12.817], [5.368, 9.921, 8.026], [7.719, 3.79, 10.449], [6.838, 2.284, 12.247], [4.589, 9.784, 12.265], [0.792, 3.009, 8.847], [7.914, 2.068, 6.573], [8.447, 5.785, 8.706], [2.76, 0.124, 5.832], [0.438, 2.083, 6.062], [9.736, 6.833, 11.502], [2.792, 8.955, 5.419], [4.317, 5.353, 13.679], [10.356, 8.071, 10.65], [0.829, 5.655, 13.769], [8.14, 7.094, 11.603], [0.563, 0.205, 10.644], [0.823, 3.657, 5.678], [6.691, 6.414, 11.717], [6.289, 1.228, 9.991], [9.798, 9.609, 12.681], [9.873, 5.359, 10.85], [1.358, 1.53, 11.234], [3.788, 9.513, 8.22], [1.086, 4.467, 8.128], [6.609, 2.054, 5.568], [2.963, 7.455, 6.25], [6.07, 6.011, 10.276], [4.731, 3.863, 5.942], [3.968, 3.14, 12.547], [4.838, 5.03, 9.811], [4.02, 1.155, 5.414], [3.444, 4.632, 12.436], [0.061, 6.8, 12.878], [5.69, 7.492, 12.348], [8.201, 5.135, 7.249], [9.337, 1.757, 5.82], [6.716, 5.608, 6.68], [6.321, 3.526, 14.744], [8.079, 3.522, 7.277], [2.84, 0.066, 7.452], [6.01, 0.874, 8.442], [5.275, 3.504, 10.102], [5.057, 2.26, 6.1], [9.622, 5.495, 6.479], [6.539, 2.695, 10.723], [5.65, 8.867, 13.156], [3.342, 8.028, 7.727], [1.396, 0.926, 5.372], [5.08, 5.308, 6.668], [3.209, 9.862, 11.389], [5.868, 5.005, 14.163], [7.493, 1.018, 7.763], [1.957, 8.985, 11.966], [2.803, 0.907, 11.716], [1.676, 6.366, 6.267], [3.672, 5.294, 10.934], [8.591, 9.615, 13.808], [9.804, 3.262, 9.394], [4.261, 6.503, 5.869], [3.511, 9.578, 9.833], [6.011, 6.067, 15.343], [0.707, 5.04, 6.616], [0.393, 9.336, 11.514], [0.707, 1.94, 7.644], [2.154, 3.651, 17.065], [5.08, 1.998, 7.713], [5.04, 8.763, 14.617], [8.965, 4.762, 23.089], [2.233, 7.64, 20.292], [3.673, 5.1, 19.013], [3.713, 2.175, 24.194], [7.213, 2.176, 24.196], [0.198, 2.7, 18.724], [5.462, 6.124, 24.569], [1.843, 9.222, 18.98], [1.844, 2.349, 20.708], [5.457, 10.284, 20.95], [10.179, 4.671, 14.317], [8.937, 8.979, 19.438], [0.209, 8.898, 22.813], [8.966, 3.32, 24.618], [3.713, 8.898, 22.81], [5.442, 5.037, 20.985], [7.127, 4.752, 19.122], [3.717, 6.176, 22.61], [8.374, 2.948, 16.847], [3.759, 10.044, 19.041], [7.207, 8.896, 22.811], [8.958, 10.01, 23.096], [7.211, 6.178, 22.61], [8.958, 0.876, 24.568], [0.15, 7.892, 19.06], [0.275, 6.469, 20.513], [5.461, 10.014, 23.099], [7.218, 3.647, 22.802], [1.962, 3.317, 24.612], [0.063, 1.352, 20.471], [5.446, 2.326, 20.77], [5.284, 3.752, 19.294], [8.969, 7.529, 20.892], [0.213, 6.178, 22.609], [5.466, 4.764, 23.087], [5.462, 0.879, 24.575], [0.21, 7.421, 24.199], [8.914, 10.379, 21.003], [3.712, 7.422, 24.199], [1.931, 10.327, 20.893], [8.957, 8.566, 24.623], [5.35, 7.514, 20.451], [9.134, 4.169, 18.727], [2.173, 8.158, 17.304], [7.254, 6.294, 20.474], [0.211, 2.174, 24.193], [1.961, 6.122, 24.565], [3.715, 3.646, 22.8], [1.961, 0.875, 24.566], [0.209, 0.927, 22.609], [7.356, 7.69, 18.984], [7.121, 1.178, 20.474], [7.208, 7.422, 24.2], [1.935, 5.071, 20.971], [1.978, 3.752, 19.224], [1.961, 10.009, 23.094], [5.575, 9.03, 19.151], [3.708, 6.344, 20.574], [5.232, 8.117, 17.425], [8.734, 2.361, 20.18], [9.122, 5.058, 20.708], [0.05, 10.434, 19.033], [3.719, 0.927, 22.612], [1.961, 8.565, 24.622], [3.654, 1.068, 20.492], [8.883, 5.662, 17.362], [7.209, 0.928, 22.612], [0.213, 3.647, 22.798], [5.458, 8.568, 24.628], [1.965, 4.761, 23.087], [8.962, 6.124, 24.567], [5.464, 3.322, 24.614], [3.633, 2.476, 18.99], [8.778, 0.546, 14.591], [6.539, 2.719, 16.677], [8.644, 8.323, 14.745], [7.364, 7.462, 16.532], [2.006, 2.071, 16.239], [3.808, 7.2, 15.798], [1.746, 0.627, 17.253], [9.123, 8.983, 17.32], [5.269, 3.912, 17.123], [1.904, 4.899, 12.811], [0.45, 2.214, 12.336], [5.072, 1.517, 13.547], [1.615, 6.421, 14.977], [6.133, 1.189, 15.922], [3.36, 1.807, 15.158], [9.56, 0.668, 16.853], [9.198, 2.793, 13.526], [0.2, 6.932, 16.802], [0.486, 5.265, 18.837], [7.246, 10.248, 18.991], [0.468, 2.07, 15.347], [6.503, 2.169, 18.462]]}, "structure_after_r2SCAN": {"cell_angstrom": [10.5, 10.5, 30.0], "elements": "O O Si O O O O O O Si Si O Si Si Si O O O Si O O O Si O O O Si Si O O Si O O O Si O Si O O Si O O O O O Si O Si O Si Si O O Si Si Si O O O O O Si O O O O Si Si O O O O Hf O O Hf Hf O O Hf O O O Hf O O O O O O O O O Hf O O O Hf Hf O O Hf O Hf O O Hf O Hf O Hf O O O Hf O Hf Hf O O O O O Hf Hf O Hf Hf Hf Hf O O O O O O Hf O O O O Hf O O O O W O Pm W Pm O O O O O Pm O O O Pm Pm Pm O O O O", "tags": "01111011100000101111101111100001011011100010001001100011011011101101010121122121111122211211222211222111122221212111122222112112111111221122222211111111111111111111111", "positions_angstrom": [[4.499, 5.243, 8.197], [1.739, 2.554, 10.026], [8.898, 4.589, 9.82], [6.968, 9.767, 12.962], [6.479, 5.542, 12.875], [5.368, 9.921, 8.026], [7.687, 3.758, 10.514], [6.544, 2.384, 12.303], [4.42, 10.048, 12.315], [0.792, 3.009, 8.847], [7.914, 2.068, 6.573], [8.447, 5.785, 8.706], [2.76, 0.124, 5.832], [0.438, 2.083, 6.062], [9.515, 6.983, 11.422], [2.792, 8.955, 5.419], [3.912, 5.736, 13.468], [10.204, 8.184, 10.561], [0.429, 5.824, 13.673], [7.928, 7.256, 11.465], [0.456, 0.285, 10.606], [0.823, 3.657, 5.678], [6.47, 6.623, 11.647], [6.251, 1.281, 9.984], [9.694, 9.723, 12.649], [9.714, 5.465, 10.89], [1.189, 1.622, 11.248], [3.788, 9.513, 8.22], [1.086, 4.467, 8.128], [6.609, 2.054, 5.568], [2.963, 7.455, 6.25], [5.944, 6.037, 10.244], [4.731, 3.863, 5.942], [3.516, 3.416, 12.453], [4.708, 5.074, 9.807], [4.02, 1.155, 5.414], [3.065, 4.917, 12.287], [-0.267, 7.066, 12.853], [5.444, 7.785, 12.057], [8.201, 5.135, 7.249], [9.337, 1.757, 5.82], [6.716, 5.608, 6.68], [5.656, 3.782, 14.562], [8.079, 3.522, 7.277], [2.84, 0.066, 7.452], [6.01, 0.874, 8.442], [5.152, 3.56, 10.159], [5.057, 2.26, 6.1], [9.622, 5.495, 6.479], [6.415, 2.74, 10.748], [5.522, 9.051, 13.041], [3.342, 8.028, 7.727], [1.396, 0.926, 5.372], [5.08, 5.308, 6.668], [3.075, 9.987, 11.373], [5.388, 5.336, 14.094], [7.493, 1.018, 7.763], [1.838, 9.056, 11.91], [2.613, 1.002, 11.798], [1.676, 6.366, 6.267], [3.438, 5.447, 10.764], [8.442, 9.749, 13.728], [9.804, 3.315, 9.409], [4.261, 6.503, 5.869], [3.463, 9.683, 9.834], [5.43, 6.282, 15.375], [0.707, 5.04, 6.616], [0.262, 9.414, 11.467], [0.707, 1.94, 7.644], [1.564, 4.004, 16.768], [5.08, 1.998, 7.713], [5.002, 8.798, 14.528], [8.219, 5.25, 22.78], [1.519, 8.092, 19.942], [2.958, 5.534, 18.706], [2.968, 2.664, 23.885], [6.468, 2.664, 23.887], [-0.528, 3.134, 18.37], [4.717, 6.613, 24.26], [1.134, 9.674, 18.619], [1.095, 2.827, 20.404], [4.714, 10.749, 20.655], [9.761, 4.786, 14.008], [8.21, 9.439, 19.122], [-0.536, 9.387, 22.504], [8.22, 3.808, 24.309], [2.967, 9.386, 22.5], [4.718, 5.5, 20.671], [6.405, 5.191, 18.787], [2.972, 6.664, 22.301], [7.672, 3.295, 16.621], [3.045, 10.473, 18.751], [6.462, 9.385, 22.502], [8.212, 10.499, 22.787], [6.466, 6.666, 22.301], [8.213, 1.364, 24.259], [-0.57, 8.34, 18.691], [-0.446, 6.927, 20.164], [4.715, 10.503, 22.79], [6.472, 4.136, 22.493], [1.217, 3.806, 24.303], [-0.671, 1.814, 20.175], [4.715, 2.795, 20.507], [4.566, 4.183, 19.012], [8.251, 7.986, 20.567], [-0.532, 6.667, 22.3], [4.72, 5.252, 22.778], [4.716, 1.368, 24.266], [-0.536, 7.91, 23.89], [8.181, 10.839, 20.704], [2.966, 7.91, 23.89], [1.191, 10.794, 20.578], [8.212, 9.054, 24.314], [4.625, 7.966, 20.165], [8.422, 4.669, 18.351], [1.514, 8.602, 16.949], [6.532, 6.738, 20.144], [-0.534, 2.663, 23.883], [1.215, 6.611, 24.256], [2.97, 4.135, 22.491], [1.216, 1.364, 24.256], [-0.536, 1.416, 22.3], [6.631, 8.12, 18.656], [6.394, 1.638, 20.179], [6.462, 7.91, 23.891], [1.206, 5.543, 20.66], [1.252, 4.198, 18.91], [1.215, 10.498, 22.784], [4.845, 9.472, 18.872], [2.978, 6.795, 20.262], [4.492, 8.496, 17.182], [8.016, 2.809, 19.876], [8.397, 5.529, 20.353], [-0.691, 10.883, 18.751], [2.973, 1.416, 22.302], [1.215, 9.053, 24.312], [2.926, 1.506, 20.193], [8.207, 6.199, 17.026], [6.463, 1.416, 22.303], [-0.532, 4.136, 22.489], [4.713, 9.057, 24.318], [1.219, 5.25, 22.778], [8.216, 6.613, 24.258], [4.718, 3.81, 24.304], [2.914, 2.897, 18.711], [8.534, 0.715, 14.442], [5.832, 3.02, 16.445], [8.462, 8.458, 14.695], [6.659, 7.96, 16.292], [1.439, 2.391, 16.029], [3.248, 7.536, 15.615], [1.076, 0.989, 17.089], [8.355, 9.518, 17.033], [4.537, 4.193, 16.853], [1.536, 5.221, 12.638], [0.205, 2.333, 12.249], [4.548, 1.804, 13.402], [1.121, 6.548, 14.963], [5.499, 1.457, 15.684], [2.757, 2.014, 14.925], [8.978, 1.175, 16.683], [8.886, 2.877, 13.304], [-0.511, 7.518, 16.41], [-0.212, 5.704, 18.508], [6.505, 10.675, 18.727], [-0.113, 2.416, 15.161], [5.781, 2.543, 18.239]]}, "notes_on_the_results": {"known_limit": "Where our DFT code holds a lanthanide's 4f shell in the core, it uses pslibrary's PAW files with an added f projector. That projector was set by agreement with VASP, so a repeat in VASP isn't wholly independent. "}, "run_times": ["melt and quench of 2 cells with the learned potential PET-MAD, 64 runs (167 atoms): 3,200 to 5,192 s each on 4 vCPUs (AMD EPYC, Intel Xeon).", "r²SCAN relaxation in our DFT code, 128 runs (167 atoms): 168 to 844 s each on 16 vCPUs (AMD EPYC, Intel Xeon).", "HSE06 single point in our DFT code, 4 runs (167 atoms): 476 to 1,114 s each on 16 vCPUs (AMD EPYC, Intel Xeon)."]}